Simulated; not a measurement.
{"formula": "Mn2P2O7", "space_group": "P2_1/c", "property": "magnetic ordering temperature, exchange couplings and magnons", "method": {"name": "r²SCAN+U (U = 1.7 eV on Mn) fit to collinear orders' energies, with a classical Monte Carlo", "program": "The DFT code and UppASD 6.0.2", "known_error": "On oxides and fluorides with a U it was mostly too low, and came within a quarter of the measured ordering temperature for 7 of 9 in our first test but only 1 of 11 in a second, where it gave 0.1 to 2 times the measured one, and it was far too high for a ferromagnetic iodide."}, "notes": ["The couplings are from the energies of collinear orders, with the relaxed crystal held. 23 runs were made, in cells of up to 44 atoms. The k-meshes have 20 to 40 points.", "The magnons are from linear spin-wave theory without anisotropy.", "The Curie–Weiss temperature is much rougher than an ordering temperature, and can have the wrong sign where couplings compete.", "A coupling's neighbours are the number of such pairs that an atom of its first site has, on average.", "With the same couplings, quantum spins S would have mean-field and Curie–Weiss temperatures (S + 1)/S times as large as these classical ones.", "With a U the couplings and magnons may still be too strong. Classical spins order too low, which can hide that in the temperature.", "The remaining notes are on the crystal's structure and ground state.", "In our tests on oxides of divalent Mn or Ni, the gap in r²SCAN with a U was mostly too narrow, by up to 1.8 eV.", "r²SCAN+U can choose the wrong magnetic order, or give one to a crystal that really has none."], "structure": {"cell": {"a": 4.547, "b": 10.328, "c": 5.407, "beta": 97.12}, "sites": [["Mn", "4e", 0.3975, 0.1534, 0.5899], ["P", "4e", 0.1418, 0.6103, 0.35], ["O", "2a", 0, 0, 0], ["O", "4e", 0.1133, 0.1977, 0.2533], ["O", "4e", 0.2878, 0.5442, 0.1438], ["O", "4e", 0.3703, 0.6781, 0.5357]], "relaxed_in": "r²SCAN+U (U = 1.7 eV on Mn)", "starting_structure": "a calculated one from the Alexandria database"}, "values": {"neel_temperature_K": 5.8, "mean_field_temperature_K": 11, "curie_weiss_temperature_K": -1.7, "model_keeps_the_order": true, "magnon_bandwidth_meV": 2.2, "fastest_magnon_speed_km_per_s": 0.4, "slowest_magnon_speed_km_per_s": 0.1, "mean_spins_with_what_they_induce_μB": {"Mn": 5.0}, "chief_couplings": [{"pair": "Mn–Mn", "distance_Å": 3.36, "neighbours": 2, "spins": "parallel", "J_meV": 0.49}, {"pair": "Mn–Mn", "distance_Å": 3.48, "neighbours": 1, "spins": "parallel", "J_meV": 1.15}, {"pair": "Mn–Mn", "distance_Å": 4.82, "neighbours": 1, "spins": "opposed", "J_meV": -0.12}, {"pair": "Mn–Mn", "distance_Å": 5.38, "neighbours": 2, "spins": "opposed", "J_meV": -0.09}, {"pair": "Mn–Mn", "distance_Å": 5.41, "neighbours": 2, "spins": "parallel", "J_meV": 0.05}, {"pair": "Mn–Mn", "distance_Å": 5.44, "neighbours": 1, "spins": "parallel", "J_meV": -0.99}, {"pair": "Mn–Mn", "distance_Å": 5.49, "neighbours": 2, "spins": "parallel", "J_meV": 0.04}, {"pair": "Mn–Mn", "distance_Å": 6.47, "neighbours": 2, "spins": "parallel", "J_meV": -0.02}, {"pair": "Mn–Mn", "distance_Å": 6.62, "neighbours": 2, "spins": "opposed", "J_meV": -0.33}, {"pair": "Mn–Mn", "distance_Å": 6.65, "neighbours": 2, "spins": "opposed", "J_meV": -0.33}, {"pair": "Mn–Mn", "distance_Å": 6.84, "neighbours": 1, "spins": "opposed", "J_meV": -0.09}]}, "measured": ["Measured on Mn2P2O7 (phase not stated): Curie-Weiss temperature -23 K (195 to 770 K).", "Measured on Mn2P2O7 (C2/m): Curie-Weiss temperature -23 K (fit 195-770 K).", "Measured on Mn2P2O7 (C2/m): Néel temperature 14 K."], "ground_state": {"method": "r²SCAN+U", "program": "dft", "energy_above_hull_meV_per_atom": 0, "magnetic_order": "antiferromagnetic"}, "notes_on_the_results": {"notes": ["They are fitted to E = −Σ J e·e over pairs of unit vectors, so a positive J favours parallel spins. There are 14 couplings, out to 7.3 Å, which take in those of longer bonds. Of the couplings, 3 are too small to tell from none, and taken as none. The fit has no separate term for 3 bonds within that reach, the shortest at 5.92 Å, so their couplings are either missing or taken in by others. The fit misses the energies by 0.02 meV per spin, where those energies span 3.0 meV per spin.", "All of one atom's couplings add up to: Mn +2.96 meV. In such a sum each counts as positive where it favours this order. In the model, parallel spins lie 1.7 meV per spin above this order, with the structure held.", "In the model this order is stable against every small turn, so no spiral, canting or other order lies lower."]}, "run_times": {"this_property": ["r²SCAN+U single point, 20 runs (spin-polarised): from 9 s (22 atoms, 40 k-points) to 23 s (44 atoms, 24 k-points) on 16 vCPUs (AMD EPYC), summing to 5.0 min.", "r²SCAN+U single point, 3 runs (22 atoms, 40 k-points, spin-polarised): 17 to 31 s each on 4 vCPUs (AMD EPYC), summing to 72 s.", "UppASD, classical Heisenberg Monte Carlo temperature scan with the model's ground state and spin waves (8 spins and 72 couplings per cell, supercells of some thousands of spins): 24 s on 16 vCPUs (AMD EPYC).", "Together these used 91 vCPU-minutes."]}}